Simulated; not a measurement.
{"formula": "Ga4Sb3As", "space_group": "I-42m", "property": "point defect", "of": {"defect": "As vacancy"}, "method": {"name": "DD-RSH-CAM supercell at one k-point, with the atoms held where r²SCAN+rVV10 left them after a search in PBEsol, and corrected for its size", "program": "Our DFT code for the hybrid's energies, with VASP 6.6.1 for the search and the defect's orbitals, our DFT code for the band gap and the permittivities, and pydefect 0.10.1 for the correction", "known_error": "Seven anion vacancies' levels were 0.2 eV from measured ones on average. Those checks against measurement, and any on this hybrid's levels in the notes, took its energies from VASP, and weren't repeated with our DFT code's, which are used here."}, "notes": ["Those differ slightly, which adds to the error of any difference between the runs, and can by itself fail a check.", "Charges from +3 to −3 were calculated, in a supercell of 48 atoms whose images lie 11.2 Å apart. There, at one mean-value k-point, away from Γ, VASP relaxed 21 defect structures with PBEsol, and then, with r²SCAN+rVV10, the best at each charge that the defect held. A relaxation stops, often at its first step in the second functional, once it is predicted to gain under 4 meV more in the first or 8 meV in the second, and that gain is counted. One that runs out of steps may have up to 50 meV left. The size correction (after Kumagai and Oba) uses a static permittivity of 14.6, from our DFT code's perturbation theory with r²SCAN. That functional gives this crystal a direct gap of only 0.52 eV, so the permittivity is a rough one, from a coarse k-mesh that avoids the points of high symmetry.", "The remaining notes are on the crystal's structure and ground state.", "Without spin–orbit coupling, a narrow gap in r²SCAN+rVV10 of a compound of Sb, Te, Hg or Tl can be too wide as well as too narrow.", "With spin–orbit coupling a gap in r²SCAN+rVV10 is usually too narrow, so it needn't be nearer the real one than the gap without."], "structure": {"cell": {"a": 5.991, "c": 11.97}, "sites": [["Ga", "8i", 0.2371, 0.2371, 0.3794], ["Sb", "2a", 0, 0, 0], ["Sb", "4d", 0, 0.5, 0.25], ["As", "2b", 0, 0, 0.5]], "relaxed_in": "r²SCAN+rVV10", "starting_structure": "a calculated one from the Open Quantum Materials Database"}, "values": {"host_band_gap_eV": 0.94, "stable_charges": [1, -1], "transition_levels": [{"charges": "+1/-1", "above_valence_band_eV": 0.33, "below_conduction_band_eV": 0.61}]}, "ground_state": {"method": "r²SCAN+rVV10", "program": "our DFT code", "energy_above_hull_meV_per_atom": 15, "magnetic_order": "none"}, "notes_on_the_results": {"notes": ["VASP then ran DD-RSH-CAM on five of the defect's structures and on the perfect cell, with the atoms held. Those are the states that were stable in r²SCAN or might become so, and the hybrid hasn't tested any other charge. The valence-band top is the perfect cell's highest level, moved by r²SCAN's step from its k-point to the true top, and the gap of 0.9 eV is DD-RSH-CAM's by our DFT code. These values leave out spin–orbit coupling, which narrows the ground state's gap by 0.19 eV. DD-RSH-CAM's share of exact exchange falls from 100% at short range to 7% at long range, which is the inverse of the crystal's electronic permittivity, and is half way between at 0.4 Å. Our DFT code then ran each of VASP's DD-RSH-CAM supercells again, with its own PAW files, starting from VASP's spins, and sought no other spin. The hybrid's energies and forces, the potentials for its size corrections and the perfect cell's levels are all our DFT code's. VASP's runs give only the shapes and heights of the defect's orbitals, which decide whether a state counts, and the atoms' shares of the spin.", "As the Fermi level rises through the gap, the defect's charge goes from +1 to −1. (+1/−1) lies 0.33 eV above the valence-band top and 0.61 eV below the conduction-band bottom. It takes more than one electron at once (negative U), and there the charge 0 lies 0.17 eV higher.", "Counting from the valence-band top, the study from r²SCAN+rVV10's energies, in HSE06's gap of 0.9 eV, has (+1/−1) at 0.28 eV; (−1/−3) at 0.84 eV. That puts (+1/−1) 0.59 eV and (−1/−3) 0.04 eV below HSE06's conduction-band bottom.", "At a charge of +1, its 4 nearest Ga (at first 2.47 Å away) move by up to 0.5 Å outwards and 0.7 Å inwards. At a charge of −1, its 4 nearest Ga (at first 2.47 Å away) move about 0.45 Å inwards."]}, "run_times": {"this_property": ["Our DFT code, r²SCAN DFPT permittivity and Born charges with their ground state (8 atoms, 200 k-points, further k-points of its own for the field's response): 71 s on 16 vCPUs (AMD EPYC).", "Our DFT code, RPA@r²SCAN dielectric matrix at one q-point with its ground state (8 atoms, 4 k-points, 896 empty bands, 150 eV screening cutoff): 16 s on 16 vCPUs (AMD EPYC).", "Our DFT code, DD-RSH-CAM single point (8 atoms, 75 k-points): 37 s on 16 vCPUs (AMD EPYC).", "Our DFT code, DD-RSH-CAM's screened stand-in single point with band energies (8 atoms, 75 k-points, bands at 1 k-point): 57 s on 16 vCPUs (AMD EPYC).", "Our DFT code, r²SCAN single point, 2 runs (8 atoms): 8 s (75 k-points) and 8 s (200 k-points) on 4 vCPUs (Intel Xeon 6975P-C).", "Our DFT code, r²SCAN single point with band energies, 3 runs (8 atoms): from 7 s (147 k-points, bands at 3 k-points) to 19 s (147 k-points, bands at 70 k-points) on 4 vCPUs, summing to 34 s.", "Our DFT code, HSE06 single point with band energies (8 atoms, 75 k-points, bands at 1 k-point): 43 s on 16 vCPUs (AMD EPYC).", "Our DFT code, r²SCAN DFPT permittivity and Born charges with their ground state (8 atoms, 75 k-points): 12 min on 4 vCPUs (AMD EPYC).", "Our DFT code, r²SCAN DFPT Γ-point phonons with their ground state (8 atoms, 75 k-points): 5.8 min on 16 vCPUs (AMD EPYC).", "pydefect, finite-size charge corrections, 30 runs: 2 to 3 s each on 4 vCPUs, summing to 68 s.", "Our DFT code, DD-RSH-CAM single point of a supercell, 6 runs (1 k-point): from 87 s (48 atoms) to 3.9 min (47 atoms) on 4 vCPUs (Intel Xeon), summing to 16 min.", "Its runs, timed or not, include those on the perfect crystal, and the semilocal search for the defect's structures."]}}